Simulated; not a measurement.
{"material": "A free film of antipolar orthorhombic (Pbca) HfO2 with (011) faces, 7 layers of cations thick, at its crystal's own lattice, bare", "series": ["A free film of antipolar orthorhombic (Pbca) HfO2 with (011) faces, at its crystal's own lattice, bare. What changes is the thickness.", "A free film of HfO2 with faces that come from the fluorite cube's {110}, 7 layers of cations thick, at its crystal's own lattice, bare. What changes is the phase and its face.", "A free film of a compound in the phase antipolar orthorhombic (Pbca) with (011) faces, 7 layers of cations thick, at its crystal's own lattice, bare. What changes is the compound."], "method": "Plane-wave PAW DFT in VASP 6.6.1, with static nuclei and a 600 eV cutoff, on a neutral periodic film of Hf28O56 with 14 Å of vacuum and a dipole correction. It was cut from the crystal's r²SCAN+rVV10 structure (indexed on a cell of 9.976, 5.215 and 5.042 Å at 90.0°, 90.0° and 90.0°), with a face of 7.254 × 9.976 Å at 90.0°. Energies are on a 1×1 k-mesh that is shifted off Γ. Levels are on a 2×2 one with Γ, which can miss a band's edge, and so are HSE06's energies, as differences from r²SCAN+rVV10's. One-shot HSE06 is HSE06's energy and levels on r²SCAN+rVV10's orbitals, without self-consistency. There is no vibrational energy, substrate or electrode. The learned potential PET-MAD, with an electrostatic term of ours, relaxed 1404 arrangements of a face on 4 cuts of the crystal, with the inside held, and then 66 whole films. It also relaxed 18 starts made from the forms that like films take at another thickness or strain, in a smaller cell or in a like compound. With steps from PET-MAD, r²SCAN+rVV10 relaxed 5 structures, and this is the lowest that keeps the phase. The others ended +0.56, +1.12, +1.58 and +1.89 eV from it. No larger cell was searched, and no other phase unless this film or a like one fell into it. Every atom was free, with no symmetry. The other functionals' values are single points on that structure and on its crystal's. By our own marks, a film keeps its phase if at most a twentieth of its middle layers' bonds break, as few are new, and as vectors they lie within 0.35 Å of the crystal's on average. A bond that moves by over 1.2 Å counts as broken.", "known_errors": ["r²SCAN+rVV10's bare surface energies, as means over Wulff shapes, against 17 measured on oxides, nearly all by calorimetry on powders: 28% off on average (our mark is 25%), and 7 are too large in size; the changes between them are 79% off (mark 50%), and 37 of 49 go the right way. This missed our marks. The measurements disagree too: monoclinic ZrO2 has 3.45 J/m² by its heat of solution (Radha et al., 2009), and 1.93 by that of adsorbing water (Drazin and Castro, 2015).", "r²SCAN+rVV10's shifts of the outer atoms, against 18 from diffraction on TiO2, Al2O3, MgO and ZnO: 64% off on average (our mark is 40%), and 12 are too large in size; 16 of 18 have the right sign. This missed our marks.", "The crystals' ionisation energies in HSE06, one-shot or self-consistent, against 9 from photoemission on oxides and GaN: 7% off on average (our mark is 10%), and 3 are too large in size; the changes between them are 71% off (mark 50%), and 24 of 27 go the right way. This missed our marks.", "A search with twice the effort, from another seed, found a lower form, by over 0.02 J/m², in 0 of 40 bare films that keep their phase. The largest gain was 0.00 J/m², or 0% of their mean surface energy.", "The records give the forms so found, but a film with no such start may have missed as much.", "In PBEsol, Quantum ESPRESSO's energies for each area differ from VASP's by 1.1% on average, in 82 of our bare films.", "On average over the 348 of our bare HfO2 films that had both, one-shot HSE06 differs from self-consistent HSE06 by 0.3% in the energy for each area, +0.05 eV (+0.6%) in the ionisation energy and +0.13 eV (+2.5%) in the gap.", "Another code, our DFT code, with its own PAW files, puts the polar, antipolar and tetragonal crystals' r²SCAN+rVV10 energies over the monoclinic's within 2.1 meV per cation of VASP's, and within 3.5%."], "doubts": ["It was cut through a plane of cations, which left at least one face grooved or stepped, with its outer plane only partly filled. Its layers here are equal groups of cations in order of their heights as cut, and one may span two planes."], "thickness_at_the_crystal's_density_nm": 1.27, "r²SCAN+rVV10_phase": "Of the 126 bonds that its middle has as cut, it has broken 0, and it has made 0 new. As vectors they lie 0.10 Å from the crystal's. The coordination there is 6.8. So it keeps its phase.", "energies": {"about": "The film's energy over that of its crystal, for the area of its two faces, so it's their mean.", "surface_energy_J_per_m2": {"r²SCAN+rVV10": 2.002, "r²SCAN": 1.715, "PBEsol": 1.601, "LDA": 1.863, "one-shot HSE06": 1.542, "spread_as_percent_of_the_main_value": 23}, "the_compound's_usual_phase": "monoclinic (P2₁/c)", "the_film's_energy_over_that_phase's_crystal_meV_per_cation": {"r²SCAN+rVV10": 669.8, "r²SCAN": 597.3, "PBEsol": 558.7, "LDA": 630.1, "one-shot HSE06": 554.5}, "its_own_crystal's_part_of_that_meV_per_cation": {"r²SCAN+rVV10": 24.0, "r²SCAN": 44.1, "PBEsol": 42.3, "LDA": 28.9, "one-shot HSE06": 56.9}}, "r²SCAN+rVV10_stress": {"about": "The film's stress beyond its crystal's, as the mean of its two faces. It's positive where a face would shrink, and x is along the cell's first axis.", "surface_stress_N_per_m": {"xx": 3.21, "yy": 0.3, "xy": 0.06}}, "levels_eV": {"the_top's_vacuum_over_the_bottom's": {"r²SCAN+rVV10": 0.0, "r²SCAN": 0.0, "PBEsol": 0.0, "LDA": 0.0}, "about_the_edges": "Against the vacuum beside each face. The film's own edges are its last filled and first empty levels, wherever in the film they lie. The crystal's edges are those of the bulk, placed by the mean potential at the middle layers' cations, so they leave out surface states and confinement.", "the_film's_own_edges": {"r²SCAN+rVV10": {"top": {"ionisation_energy": 6.77, "electron_affinity": 2.56}, "bottom": {"ionisation_energy": 6.77, "electron_affinity": 2.56}, "gap": 4.21}, "one-shot HSE06": {"top": {"ionisation_energy": 7.53, "electron_affinity": 2.11}, "bottom": {"ionisation_energy": 7.53, "electron_affinity": 2.11}, "gap": 5.42}}, "the_crystal's_edges": {"r²SCAN+rVV10": {"top": {"ionisation_energy": 7.26, "electron_affinity": 2.44}, "bottom": {"ionisation_energy": 7.26, "electron_affinity": 2.45}, "gap": 4.82}, "one-shot HSE06": {"top": {"ionisation_energy": 8.02, "electron_affinity": 1.96}, "bottom": {"ionisation_energy": 8.02, "electron_affinity": 1.96}, "gap": 6.06}}}, "r²SCAN+rVV10_structure": {"about": "Coordinations are Hoppe's effective ones, with their weighted bond lengths. An anion's charge is Bader's, with its hydrogens'. A face's anions are those down to 1.2 Å under its outer layer of cations.", "space_group_within_0.05_A": "P-1", "its_cut_leaves_two_like_faces": true, "the_crystal": {"coordination": 6.9, "bond_A": 2.132, "bader_charge_e": 2.66, "anions": ["8 O on 3 cations at 2.10 Å, -1.33 e", "8 O on 4 cations at 2.17 Å, -1.34 e"]}, "layers_of_cations_from_the_top": {"coordination": [5.1, 6.3, 6.8, 6.8, 6.8, 6.3, 5.1], "bond_A": [2.07, 2.11, 2.13, 2.13, 2.13, 2.11, 2.07], "bader_charge_e": [2.6, 2.63, 2.66, 2.66, 2.66, 2.63, 2.6]}, "each_face's_anions_and_any_foreign_ones_inside": {"top": ["4 O on 2 cations at 1.99 Å, -1.26 e", "5 O on 3 cations at 2.13 Å, -1.32 e", "2 O on 4 cations at 2.15 Å, -1.33 e"], "bottom": ["4 O on 2 cations at 1.99 Å, -1.26 e", "5 O on 3 cations at 2.13 Å, -1.32 e", "2 O on 4 cations at 2.15 Å, -1.33 e"]}, "cell_A": [[7.254, 0.0, 0.0], [0.0, 9.976, 0.0], [0.0, 0.0, 28.4]], "fractional_positions": {"O": "0.0271 0.3512 0.7542; 0.5162 0.4949 0.7244; 0.4030 0.2158 0.7237; 0.9323 0.5817 0.7172; 0.7690 0.2238 0.6931; 0.2495 0.5239 0.6622; 0.2327 0.0345 0.6601; 0.1251 0.2954 0.6594; 0.7324 0.9950 0.6594; 0.3925 0.7871 0.6581; 0.7521 0.4708 0.6548; 0.7518 0.7207 0.6341; 0.4947 0.2891 0.6266; 0.9901 0.9759 0.5982; 0.4886 0.0269 0.5971; 0.1142 0.7145 0.5959; 0.4814 0.5245 0.5952; 0.8721 0.2126 0.5950; 0.9868 0.4767 0.5918; 0.4903 0.7913 0.5647; 0.2338 0.2119 0.5623; 0.7342 0.5249 0.5335; 0.2405 0.4792 0.5328; 0.8562 0.7927 0.5327; 0.2234 0.9753 0.5314; 0.6010 0.2889 0.5312; 0.7251 0.0252 0.5311; 0.9721 0.2894 0.5011; 0.2306 0.7110 0.4988; 0.4774 0.9752 0.4688; 0.6017 0.7115 0.4686; 0.9790 0.0250 0.4685; 0.3463 0.2076 0.4672; 0.9622 0.5212 0.4670; 0.4684 0.4755 0.4663; 0.9686 0.7884 0.4376; 0.7124 0.2090 0.4353; 0.2158 0.5237 0.4080; 0.3305 0.7878 0.4049; 0.7215 0.4759 0.4047; 0.0885 0.2858 0.4039; 0.7138 0.9734 0.4029; 0.2123 0.0244 0.4017; 0.7079 0.7113 0.3731; 0.4511 0.2801 0.3661; 0.4503 0.5299 0.3451; 0.8096 0.2134 0.3418; 0.4699 0.0056 0.3406; 0.0769 0.7053 0.3405; 0.9697 0.9661 0.3398; 0.9535 0.4763 0.3375; 0.4330 0.7767 0.3067; 0.2740 0.4166 0.2827; 0.7992 0.7857 0.2761; 0.6866 0.5061 0.2755; 0.1744 0.6472 0.2458", "Hf": "0.7862 0.4086 0.7231; 0.2527 0.3751 0.7178; 0.5077 0.1241 0.6669; 0.5114 0.6124 0.6616; 0.9684 0.1197 0.6539; 0.9769 0.6074 0.6498; 0.2637 0.8899 0.6057; 0.2560 0.3831 0.5997; 0.7173 0.8917 0.5943; 0.7193 0.3820 0.5886; 0.9984 0.1109 0.5365; 0.0028 0.6212 0.5343; 0.4664 0.6201 0.5273; 0.4577 0.1122 0.5271; 0.7448 0.8883 0.4728; 0.7363 0.3803 0.4725; 0.1998 0.3792 0.4656; 0.2041 0.8895 0.4634; 0.4833 0.6184 0.4113; 0.4852 0.1087 0.4057; 0.9467 0.6174 0.4002; 0.9388 0.1105 0.3943; 0.2259 0.3928 0.3501; 0.2340 0.8808 0.3460; 0.6910 0.3880 0.3383; 0.6945 0.8766 0.3330; 0.9484 0.6259 0.2822; 0.4161 0.5915 0.2767"}}, "run_times": ["a crystal's r²SCAN+rVV10 relaxation in VASP, with steps from PET-MAD, 2 runs (12 to 24 atoms): 473 to 482 s each on 16 vCPUs (AMD EPYC).", "a search of the faces with the learned potential PET-MAD, 5 runs (84 atoms): 305 to 1,235 s each on 16 vCPUs (AMD EPYC).", "a film's r²SCAN+rVV10 relaxation in VASP, with steps from PET-MAD, 5 runs (84 atoms): 640 to 1,060 s each on 16 vCPUs (AMD EPYC).", "relaxations with the learned potential PET-MAD, 3 runs (84 atoms): 46 to 85 s each on 8 vCPUs (AMD EPYC, Intel Xeon).", "a film's single points in VASP, in r²SCAN+rVV10, r²SCAN, PBEsol and the LDA, with Bader's charges by critic2 (84 atoms): 1,217 s on 16 vCPUs (AMD EPYC).", "a film's one-shot HSE06 single point in VASP, after one in r²SCAN+rVV10 (84 atoms): 2,181 s on 32 vCPUs (AMD EPYC).", "a crystal's single points in VASP, in r²SCAN+rVV10, r²SCAN, PBEsol and the LDA, with Bader's charges by critic2 (24 atoms): 398 s on 8 vCPUs (AMD EPYC).", "a crystal's one-shot HSE06 single point in VASP, after one in r²SCAN+rVV10, 2 runs (24 atoms): 238 to 524 s each on 16 vCPUs (AMD EPYC, Intel Xeon).", "a crystal's single points in VASP, in r²SCAN+rVV10, r²SCAN, PBEsol and the LDA, with Bader's charges by critic2, 2 runs (12 to 24 atoms): 176 to 325 s each on 16 vCPUs (AMD EPYC).", "a crystal's one-shot HSE06 single point in VASP, after one in r²SCAN+rVV10 (12 atoms): 135 s on 8 vCPUs (AMD EPYC)."]}